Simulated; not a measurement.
{"formula": "La4RuSb", "space_group": "P2_1/m", "property": "Bader charges", "method": {"name": "r²SCAN, with Bader's analysis of the density", "program": "our DFT code", "known_error": "In our tests on over 100 crystals, our DFT code's and VASP's mean charges of an element differed by 0.01 e in the median, and by about 0.3 e at most, in perchlorates, where our DFT code's match a calculation with all the electrons."}, "notes": ["Sites are numbered by element in the order of the structure's list, and are given only where an element's atoms differ by 0.05 e or more.", "A Bader charge is not an oxidation state: in a salt it's usually smaller, and in an alloy it also counts how the atoms share the space.", "Our own script averages the atoms' charges, and gives any maximum of the density on a bond between two like atoms of a non-metal or metalloid to those atoms.", "Electrons between the atoms, as in an electride, count as an atom's unless the density has a maximum there.", "The values leave out spin–orbit coupling."], "caution": "The crystal's structure or ground state is in some doubt; see the notes after the results.", "structure": {"cell": {"a": 6.474, "b": 6.997, "c": 8.53, "beta": 94.4}, "sites": [["La", "2e", 0.0786, 0.25, 0.0882], ["La", "2e", 0.8382, 0.25, 0.6043], ["La", "4f", 0.4081, 0.502, 0.7874], ["Ru", "2e", 0.683, 0.25, 0.915], ["Sb", "2e", 0.2967, 0.25, 0.4529]], "relaxed_in": "r²SCAN", "starting_structure": "a calculated one from the Alexandria database"}, "values": {"mean_charges_e": {"La": 0.97, "Ru": -2.08, "Sb": -1.79}, "charges_of_unlike_sites_e": {"La1": 0.97, "La2": 1.24, "La3": 0.83}, "mean_basin_volumes_Å3": {"La": 29.0, "Ru": 33.3, "Sb": 43.5}}, "ground_state": {"method": "r²SCAN", "program": "our DFT code", "energy_above_hull_meV_per_atom": 83, "magnetic_order": "ferromagnetic", "kind_of_order_is_decided_in_this_method": false}, "notes_on_the_results": {"notes": ["The remaining notes are on the crystal's structure and ground state.", "The magnetic order is undecided, since a rougher run with opposed spins, which are slight within the atomic spheres, ended near or below parallel spins and wasn't followed up. DFT often gives a metal weak moments that the real one lacks, so this one's may not be real."]}, "run_times": {"this_property": ["Our DFT code, r²SCAN single point with Bader charges, 2 runs (12 atoms, 240 k-points, spin-polarised): 1.7 to 2.0 min each on 16 vCPUs."]}}